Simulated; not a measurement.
{"formula": "AcRuSbO", "space_group": "P4/nmm", "property": "band gap", "method": {"name": "HSE06, without phonons or spin–orbit coupling, but for the values that name the coupling", "program": "dft", "known_error": "In our tests HSE06 closed several narrow gaps, of up to 0.3 eV, and an optical one of 0.75 eV. A zero can also be false where the real crystal has a lower symmetry."}, "notes": ["The calculation keeps the crystal's symmetry, so it could miss a gap that needs orbitals or charges to order, or atoms to pair."], "structure": {"origin_choice": 2, "cell": {"a": 4.337, "c": 9.162}, "sites": [["Ac", "2c", 0.25, 0.25, 0.3665], ["Ru", "2a", 0.75, 0.25, 0], ["Sb", "2c", 0.25, 0.25, 0.8468], ["O", "2b", 0.75, 0.25, 0.5]], "relaxed_in": "r²SCAN", "starting_structure": "a calculated one from the Alexandria database"}, "values": {"band_gap_eV": 0.0, "band_gap_with_spin_orbit_eV": 0.0}, "ground_state": {"method": "r²SCAN", "program": "dft", "energy_above_hull_meV_per_atom": 2, "band_gap_eV": 0.0, "band_gap_with_spin_orbit_eV": 0.0, "magnetic_order": "none"}, "notes_on_the_results": {"notes": ["When HSE06 is made self-consistent with spin–orbit coupling, there is still no gap."]}, "run_times": {"this_property": ["HSE06 single point with band energies (8 atoms, 108 k-points, bands at 4 k-points): 24 s on 16 vCPUs (Intel Xeon).", "HSE06 single point (8 atoms, 108 k-points): 29 s on 16 vCPUs (Intel Xeon).", "r²SCAN+SOC single point with band energies (8 atoms, 192 k-points, with a search for the band edges over many further k-points): 6.9 min on 16 vCPUs (Intel Xeon).", "HSE06+SOC single point with band energies (8 atoms, 108 k-points, bands at 3 k-points): 2.6 h on 32 vCPUs (Intel Xeon).", "Together these used 86 vCPU-hours."]}}